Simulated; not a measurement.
{"material": "amorphous TiO₂", "defect": "N in place of O", "method": "These results are calculated by density functional theory, in the hybrid HSE06 unless a key names another functional. The film is modelled by 6 periodic cells, with no surface, which were chosen from 8 for a low energy and a wide gap. First the learned potential PET-MAD-S 1.6 quenched them from the melt at about 50 K/ps, with springs to keep hot anions from pairing. r²SCAN then aged each by keeping whichever of over 100 local disturbances lowered it, and r²SCAN+rVV10 relaxed it to zero stress. Plain r²SCAN then relaxed its atoms once more. Each site is a random O atom of a cell. The film only relaxes about the defect, and isn't melted or annealed with it, so an impurity that was there during growth may be bonded otherwise. Our plane-wave PAW DFT code relaxed each charge at fixed volume and spin, first in r²SCAN (500 eV) from distorted starts and from the neighbouring charges' structures, and then in HSE06 (450 eV) from the best of those, at Γ. Spin–orbit coupling and zero-point motion are left out. Charged cells have Kumagai and Oba's correction, and vertical levels that of Gake et al., both in our own code, with the film's dielectric constants from perturbation theory in r²SCAN, at Γ in one to three of its cells.", "known_error": "In our tests, mostly on vacancies, H and main-group guests in oxides and nitrides, a site's thermodynamic level in HSE06 moved by 0.05 eV in VASP at the same structures (root mean square), by 0.2 in a cell four times as large, and by 0.2 with 60% more starts, which moved a mean of six sites by 0.1. Most hardly moved, and a few by 1 eV or more. Those starts moved HSE06's vertical levels by 0.4 eV, and formation energies in both HSE06 and r²SCAN by 0.2, apart from two sites in Si₃N₄. Where we compared them, HSE06's gaps of such cells lay from about 1.5 eV under measured ones (SiO₂ and AlN) to about 1 over (Nb₂O₅), so whether a level near an edge is in a real film's gap isn't settled.", "check_against_measurements": "In HSE06, eleven vertical levels in amorphous oxides were 0.9 eV from measured absorption, photoemission and detrapping energies (root mean square), which misses our bar of 0.6, though an absorption also has the attraction that these leave out. The error in a change was 1.2 eV, against 2.1 for predicting none. HSE06's thermodynamic levels in two silicate glasses failed against redox potentials in melts: under 80% of pairs were in order, and changes were worse than predicting none. A melt compensates each charge and these cells don't, and the errors follow the defect's charge, by about 1 eV for each unit.", "definitions": "A level is the Fermi level at which two relaxed charges are equal in energy, whatever barrier lies between them. A vertical level keeps the atoms of its first charge, and has no attraction between electron and hole. Each method's edges are its own highest filled and lowest empty levels of the same cell with nothing added. They can be tail states, and they and the film's own traps can lie on the miscoordinated atoms that a fast quench leaves. U is the level at which a charge gains an electron less that at which it loses one. It is given only at sites where every carrier is on or beside the defect, so its mean needn't be the difference of the mean levels. A carrier counts as spread if under about half of it lies in a sphere of 15 atoms' volume. So small a cell can't hold a shallow, hydrogen-like state. A state with no unpaired electron is spin-restricted. Each method has its own state of each charge, which is the lowest that it found, except that one with a spread carrier has to be 0.7 eV lower to count, and one with a carrier trapped elsewhere 0.5 eV. Charges that weren't tried can be lower, as the film itself can trap further carriers. A bond is any contact within 0.45 Å of the covalent radii's sum that no third atom bridges at over 80°. Formation energies have the Fermi level at the method's own valence edge, and exchange atoms with N₂ molecules and O₂ molecules. They leave out what the glass itself gained, where undoing the defect shows a gain. An atom's spin or share is that in its Voronoi cell.", "charges_tried": ["+1", "0", "−1"], "site": "2 of 6", "place_angstrom": [1.58, -0.3, 0.36], "bonds_of_the_O_that_was_there_in_r2scan": "Ti at 1.75, Ti at 1.84 Å", "the_host_cells_atoms_by_number_of_bonds_in_r2scan": {"O": {"2": 16, "3": 46, "4": 10}, "Ti": {"5": 8, "6": 26, "7": 2}}, "structure_before_relaxing_made_from_the_r2scan_host": {"lattice_angstrom": [[10.793, -0.065, -0.27], [-0.067, 10.968, -0.284], [-0.276, -0.288, 10.715]], "positions_angstrom": {"O1": [7.68, 6.9, 1.8], "O2": [7.91, 8.21, 5.47], "O3": [10.62, 1.47, -0.19], "O4": [2.48, 8.18, 9.56], "O5": [7.06, 0.1, 5.81], "O6": [9.34, 9.24, 10.44], "O7": [0.48, 2.34, 2.52], "O8": [8.64, 2.74, 4.87], "O9": [9.69, 10.28, 5.7], "O10": [10.11, 0.92, 4.14], "O11": [2.57, 9.88, 7.36], "O12": [8.84, 8.46, 7.78], "O13": [8.07, 4.98, 10.7], "O14": [4.33, 8.24, 6.93], "O15": [4.32, 9.82, 9.29], "O16": [4.97, 2.05, 4.67], "O17": [9.86, 8.01, 3.84], "O18": [8.25, 10.81, 8.24], "O19": [2.88, 0.3, 4.16], "O20": [3.62, 3.24, 7.32], "O21": [2.43, 6.11, 8.13], "O22": [8.29, 9.58, 2.93], "O23": [10.29, 6.23, 5.7], "O24": [3.7, 8.66, 4.06], "O25": [3.19, 6.56, 1.28], "O26": [7.42, 1.4, 3.32], "O27": [0.3, 3.58, 5.52], "O28": [8.16, 3.48, 1.76], "O29": [2.38, 2.29, 10.95], "O30": [8.43, 4.74, 6.47], "O31": [6.6, 2.62, 6.76], "O32": [1.12, 6.57, 0.01], "O33": [5.7, 4.17, 8.3], "O34": [7.05, 7.51, 9.61], "O35": [1.03, 5.68, 3.93], "O36": [1.36, 1.11, 6.26], "O37": [6.39, 9.19, 7.71], "O38": [5.96, 7.65, 3.84], "O39": [5.81, 10.2, 2.46], "O40": [5.01, 2.38, 9.98], "O41": [9.69, 2.17, 7.36], "O42": [9.18, 0.67, 1.75], "O43": [7.97, 2.4, 9.58], "O44": [7.0, 10.34, -0.1], "O45": [4.77, 6.48, 9.31], "O46": [5.75, 0.61, 8.55], "O47": [2.72, 3.16, 4.46], "O48": [0.59, 8.34, 7.14], "O49": [8.39, 5.83, 3.86], "O50": [1.73, 4.38, 1.92], "O51": [5.93, 4.85, 0.42], "O52": [4.22, 0.58, 0.74], "O53": [0.42, 10.17, 2.49], "O54": [2.4, 7.18, 5.72], "O55": [0.13, 0.1, 8.54], "O56": [4.55, 3.57, 2.22], "O57": [5.46, 7.79, 1.02], "O58": [10.3, 5.99, 1.4], "O59": [1.02, 9.45, 4.84], "O60": [9.71, 6.04, 8.53], "O61": [3.93, 5.65, 4.1], "O62": [3.25, 9.34, 1.69], "O63": [4.84, 5.87, 6.65], "O64": [3.21, 4.57, 9.9], "O65": [4.19, 0.79, 6.79], "O66": [9.92, 4.03, 3.16], "O67": [1.45, 7.81, 3.03], "O68": [10.62, 3.69, 10.07], "O69": [6.11, 4.32, 4.86], "O70": [7.11, 6.44, 7.26], "O71": [6.73, 1.64, 0.95], "Ti72": [6.8, 1.71, 5.08], "Ti73": [9.37, 1.26, 8.88], "Ti74": [3.12, 1.49, 5.43], "Ti75": [2.88, 6.72, -0.52], "Ti76": [1.0, 2.9, 0.78], "Ti77": [0.69, 7.38, 4.84], "Ti78": [9.46, 4.66, 4.98], "Ti79": [4.55, 10.14, 7.52], "Ti80": [5.34, 11.38, 10.14], "Ti81": [0.75, 10.3, 6.89], "Ti82": [3.88, 4.9, 8.06], "Ti83": [4.17, 7.09, 5.09], "Ti84": [10.0, 9.93, 3.7], "Ti85": [7.85, 7.73, 3.62], "Ti86": [5.73, 7.37, 8.01], "Ti87": [4.15, 3.65, 0.41], "Ti88": [9.19, 2.19, 3.0], "Ti89": [4.51, 3.84, 3.96], "Ti90": [1.5, 6.31, 1.97], "Ti91": [8.02, 9.75, 6.44], "Ti92": [6.54, 4.63, 6.6], "Ti93": [3.15, 10.07, -0.01], "Ti94": [9.02, 6.75, 7.08], "Ti95": [10.62, 10.78, 0.53], "Ti96": [1.13, 3.84, 3.64], "Ti97": [7.22, 3.37, 0.14], "Ti98": [9.9, 5.3, 10.18], "Ti99": [4.94, 8.68, 2.54], "Ti100": [7.38, 0.04, 2.01], "Ti101": [5.18, 2.3, 7.91], "Ti102": [2.29, 7.95, 7.55], "Ti103": [6.54, 6.63, 0.21], "Ti104": [10.45, 1.89, 5.76], "Ti105": [2.18, 9.62, 3.31], "Ti106": [7.88, 9.18, 9.34], "Ti107": [8.73, 5.3, 2.02], "N108": [1.58, -0.3, 0.36]}}, "gap_in_hse06_ev": 4.27, "gap_in_r2scan_ev": 3.01, "levels": [{"charges": "+1/0", "above_valence_edge_in_hse06_ev": 2.58, "below_conduction_edge_in_hse06_ev": 1.7, "above_valence_edge_in_r2scan_ev": 1.7}, {"charges": "0/−1", "above_valence_edge_in_hse06_ev": 2.0, "below_conduction_edge_in_hse06_ev": 2.27, "above_valence_edge_in_r2scan_ev": 1.27}, {"charges": "+1/−1", "above_valence_edge_in_hse06_ev": 2.29, "below_conduction_edge_in_hse06_ev": 1.98, "above_valence_edge_in_r2scan_ev": 1.49}], "vertical_levels": [{"from_charge": "0", "to_charge": "+1", "above_valence_edge_in_hse06_ev": 0.72, "below_conduction_edge_in_hse06_ev": 3.55}, {"from_charge": "0", "to_charge": "−1", "above_valence_edge_in_hse06_ev": 3.16, "below_conduction_edge_in_hse06_ev": 1.11}, {"from_charge": "−1", "to_charge": "0", "above_valence_edge_in_hse06_ev": 0.84, "below_conduction_edge_in_hse06_ev": 3.43}], "u_by_charge_in_hse06_ev": {"0": -0.57}, "states_in_hse06": [{"charge": "+1", "unpaired_electrons": 0, "carriers": "on or beside the defect", "lowest_of_the_charges_tried_at_fermi_levels": "below 2.29 eV", "formation_energy_in_hse06_ev": 2.81, "formation_energy_in_r2scan_ev": 3.61, "correction_included_in_hse06_ev": 0.05, "bonds_of_the_added_N": "O at 1.41, Ti at 1.89, Ti at 1.92 Å", "new_bonds_between_anions": ["O3–N108 at 1.41 Å"], "other_minima": [{"uncorrected_energy_over_this_in_hse06_ev": 0.66, "unpaired_electrons": 2}], "unpaired_electrons_tried_in_either_method": [0, 2], "starts": {"HSE06": 2, "r²SCAN": 13}, "largest_force_ev_per_angstrom": 0.042, "relaxed_positions_of_atoms_that_moved_over_0.15_angstrom": {"O2": [7.75, 8.41, 5.28], "O3": [11.27, 1.13, -0.17], "O7": [0.66, 2.33, 2.59], "O13": [8.23, 4.77, 10.69], "O15": [4.2, 9.94, 9.26], "O20": [3.61, 3.29, 7.49], "O22": [8.36, 9.59, 2.79], "O25": [3.18, 6.69, 1.36], "O29": [2.62, 2.42, 10.99], "O38": [6.02, 7.66, 3.58], "O40": [5.18, 2.42, 10.0], "O41": [9.59, 2.07, 7.3], "O42": [9.19, 0.79, 1.62], "O43": [8.26, 2.2, 9.8], "O48": [0.6, 8.41, 7.32], "O56": [4.63, 3.7, 2.26], "O62": [3.14, 9.45, 1.65], "O64": [3.33, 4.7, 10.0], "O68": [10.73, 3.46, 10.16], "Ti73": [9.55, 1.15, 8.8], "Ti76": [1.29, 2.91, 0.9], "Ti83": [3.99, 7.07, 5.18], "Ti87": [4.39, 3.79, 0.43], "Ti93": [3.02, 10.29, -0.03], "Ti94": [9.05, 6.63, 7.17], "Ti95": [10.5, 10.63, 0.72], "Ti97": [7.36, 3.28, 0.13], "Ti98": [10.01, 5.1, 10.2], "N108": [1.37, 0.12, 0.29]}}, {"charge": "0", "unpaired_electrons": 1, "carriers": "on or beside the defect", "formation_energy_in_hse06_ev": 5.38, "formation_energy_in_r2scan_ev": 5.31, "bonds_of_the_added_N": "Ti at 1.84, Ti at 1.90 Å", "atoms_with_most_spin": [{"atom": "N108", "spin": 0.84}], "unpaired_electrons_tried_in_either_method": [1], "starts": {"HSE06": 1, "r²SCAN": 12}, "largest_force_ev_per_angstrom": 0.021, "relaxed_positions_of_atoms_that_moved_over_0.15_angstrom": {"O48": [0.61, 8.4, 7.34], "Ti83": [4.01, 7.07, 5.18], "N108": [1.62, -0.16, 0.53]}}, {"charge": "−1", "unpaired_electrons": 0, "lowest_of_the_charges_tried_at_fermi_levels": "above 2.29 eV", "formation_energy_in_hse06_ev": 7.38, "formation_energy_in_r2scan_ev": 6.58, "correction_included_in_hse06_ev": 0.04, "bonds_of_the_added_N": "Ti at 1.75, Ti at 1.76 Å", "unpaired_electrons_tried_in_either_method": [0, 2], "starts": {"HSE06": 1, "r²SCAN": 9}, "largest_force_ev_per_angstrom": 0.041, "relaxed_positions_of_atoms_that_moved_over_0.15_angstrom": {"O48": [0.59, 8.41, 7.38], "O54": [2.27, 7.17, 5.81], "Ti83": [3.98, 7.08, 5.2]}}]}